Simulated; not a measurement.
{"material": "R-3m Sb(0001) on I4/mmm TiAl₃(001)", "family": "joints between two conductors", "design": {"substrate": "TiAl3", "film": "Sb", "fit": 1}, "method": "One abrupt interface between two stoichiometric slabs in vacuum, at 0 K, with the film strained to the substrate. Indices are on the axes of each space group's standard setting. Each crystal was relaxed beforehand in r²SCAN+rVV10 in VASP. The learned potential PET-MAD ranked its faces and endings, and with D3 chose the arrangement, and but for magnetic metals and some other magnets set the film's thinning and inner displacements and each slab's far face, which DFT holds as they are. r²SCAN+rVV10 in our DFT code (PAW, 480 eV, dipole correction) relaxed up to 6 Å on each side of the interface, and the same atoms of each slab alone, for up to three pairs of endings. The values are those of the pair with the highest work of separation less the cost of its two cuts, which is the potential's less what the bare slabs gain in DFT.", "check_against_measurements": {"summary": "The works were compared with published values for 30 pairs. The 6 pairs of solid elements, whose values rest on estimated surface energies, were 0.27 J/m² off (root mean square), but the 24 of a metal on a carbide, nitride or boride, mostly measured as liquid drops and then raised by 28% (the median by which the solid metals' calculated surface energies exceed their liquids' measured surface tensions), were 1.3 J/m² too high on average, and their differences hardly beat predicting none (1.15 against 1.26 J/m²). The work functions of 41 faces, nearly all of elements, were 0.31 eV off, and 0.11 eV too low on average. Works between other compounds, and the distance, are unchecked. About a fifth of the library was added after this comparison: most of its magnets, ordered alloys and semimetals, every crystal of over 24 atoms, and those with Pr, Nd or a noble gas.", "properties": {"work of separation": {"bar": "missed, with an error in a change of 1.18 J/m², against a bar of 0.45 and 1.44 for predicting no change", "least_change_taken_as_resolved": "1.45 J/m²"}, "contact potential": {"bar": "missed, with an error in a change of 0.41 eV, against a bar of 0.30 and 0.82 for predicting no change", "least_change_taken_as_resolved": "0.45 eV"}}}, "warnings": ["Nothing tests how far the two crystals would react in time, or whether this interface could be grown. Other faces, endings or oxygen contents can give very different values."], "caution": "Some of these results are doubtful; see the notes after them.", "substrate": {"formula": "TiAl3", "space_group": "I4/mmm", "lattice_lengths_A": [3.816, 3.816, 8.548], "face": "(001)", "cells_in_the_ending": 1, "outer_planes_before_relaxing": "TiAl, Al₂ at 2.1 Å", "on_the_relaxed_bare_face": "each element's outermost atom lies at a depth of 0.0 Å for Al and 0.1 Å for Ti", "bare_work_function_eV": 4.35}, "film": {"formula": "Sb", "space_group": "R-3m", "lattice_lengths_A": [4.33, 4.33, 11.337], "face": "(0001)", "cells_in_the_ending": 1, "outer_planes_before_relaxing": "Sb, Sb at 1.5 Å", "note": "The lattice lengths are the unstrained crystal's, and the bare levels the strained film's.", "bare_work_function_eV": 4.39}, "fit": "7 cells of Sb(0001) on 8 of TiAl₃(001), with [10-10] along [100], in 116.5 Å² and 152 atoms; the film is strained by +1.8% and +0.7% in the plane and −1.7% along its normal", "values": {"work_of_separation_J_per_m2": 1.67, "shortest_distance_across_A": 2.73, "contact_potential_eV": 0.05}, "standard_errors": {}, "definitions": {"work_of_separation_J_per_m2": "The energy to part the interface into two relaxed slabs, with the film still strained.", "shortest_distance_across_A": "The shortest distance between an atom of the substrate and one of the film.", "contact_potential_eV": "The film's work function less the substrate's, on the bare faces that join."}, "search": ["the learned potential PET-MAD, with D3's dispersion, relaxed 32 placings of 2 pairs of endings, and has a work of separation of 1.75 J/m² for this one", "TiAl₃ ends, before relaxing and in one cell of its face, in TiAl, Al₂ at 2.1 Å", "Sb ends, before relaxing and in one cell of its face, in Sb, Sb at 1.5 Å"], "other_endings": ["in the same DFT with TiAl₃ ending in Al₂, TiAl at 2.1 Å, which ranks 0.73 J/m² behind: contact potential +0.17 eV and work of separation 0.91 J/m², with a bare work function of 4.23 eV for TiAl₃ and Sb–Al nearest across (its joined cell's furthest atom, of Sb, moved 0.51 Å)"], "bonding": "shortest distance across 2.73 Å (Sb–Ti, the film's atom first); contacts within 1.17 times their covalent radii and 0.7 Å of both atoms' shortest: Sb–Ti 12.0 per nm² at 2.73–3.20 Å, Sb–Al 6.0 per nm² at 2.88–3.01 Å", "structure": {"cell_A": [[-7.631, 0.0, 0.0], [-3.816, -15.263, 0.0], [0.0, 0.0, 40.32]], "symbols": "Al Al Ti Al Al Al Ti Al Al Al Ti Al Al Al Ti Al Al Al Ti Al Al Al Ti Al Al Al Ti Al Al Al Ti Al Al Al Ti Al Al Al Ti Al Al Al Ti Al Al Al Ti Al Al Al Ti Al Al Al Ti Al Al Al Ti Al Al Al Ti Al Al Al Ti Al Al Al Ti Al Al Al Ti Al Al Al Ti Al Al Al Ti Al Al Al Ti Al Al Al Ti Al Al Al Ti Al Sb Sb Sb Sb Sb Sb Sb Sb Sb Sb Sb Sb Sb Sb Sb Sb Sb Sb Sb Sb Sb Sb Sb Sb Sb Sb Sb Sb Sb Sb Sb Sb Sb Sb Sb Sb Sb Sb Sb Sb Sb Sb Sb Sb Sb Sb Sb Sb Sb Sb Sb Sb Sb Sb Sb Sb", "substrate_atoms": 96, "positions_from_the_learned_potential_A": [[-5.73, -7.63, 7.32], [-3.82, -9.54, 7.32], [-3.81, -7.63, 9.36], [-5.72, -9.54, 9.42], [-3.82, -9.54, 11.51], [-5.72, -7.63, 11.51], [-5.72, -9.54, 13.6], [-3.81, -7.63, 13.61], [-5.72, -7.65, 15.72], [-3.81, -9.54, 15.71], [-7.64, -11.4, 17.84], [-5.73, -9.54, 17.78], [-5.73, -3.81, 7.32], [-3.82, -5.72, 7.32], [-3.81, -3.82, 9.36], [-5.72, -5.72, 9.42], [-3.82, -5.72, 11.51], [-5.72, -3.82, 11.51], [-5.72, -5.72, 13.63], [-3.82, -3.81, 13.64], [-5.73, -3.83, 15.78], [-3.81, -5.74, 15.77], [-7.63, -7.69, 17.85], [-5.72, -5.8, 17.77], [-9.54, -15.26, 7.32], [-3.82, -1.91, 7.32], [-3.81, -0.0, 9.36], [-5.72, -1.91, 9.42], [-3.82, -1.91, 11.51], [-9.54, -15.26, 11.51], [-5.72, -1.91, 13.66], [-3.82, -0.0, 13.64], [-9.54, -15.25, 15.78], [-3.83, -1.91, 15.81], [-7.66, -3.89, 17.92], [-5.79, -1.91, 17.83], [-1.91, -7.63, 7.32], [-7.63, -9.54, 7.32], [-7.63, -7.63, 9.36], [-9.54, -9.54, 9.42], [-7.63, -9.54, 11.51], [-1.91, -7.63, 11.51], [-9.54, -9.54, 13.6], [-7.63, -7.63, 13.61], [-1.91, -7.64, 15.72], [-7.63, -9.54, 15.71], [-3.81, -11.39, 17.85], [-9.54, -9.53, 17.78], [-1.91, -3.81, 7.32], [-7.63, -5.72, 7.32], [-7.63, -3.82, 9.36], [-1.91, -5.72, 9.42], [-7.63, -5.72, 11.51], [-1.91, -3.82, 11.51], [-1.91, -5.71, 13.64], [-7.63, -3.81, 13.63], [-1.91, -3.83, 15.79], [-7.63, -5.74, 15.75], [-3.82, -7.67, 17.84], [-1.92, -5.78, 17.81], [-5.73, -15.26, 7.32], [-7.63, -1.91, 7.32], [-7.63, -0.0, 9.36], [-1.91, -1.91, 9.42], [-7.63, -1.91, 11.51], [-5.72, -15.26, 11.51], [-1.91, -1.91, 13.66], [-7.63, -0.0, 13.63], [-5.73, -15.25, 15.79], [-7.62, -1.91, 15.76], [-3.81, -3.79, 18.01], [-1.84, -1.91, 17.76], [-5.73, -11.44, 7.32], [-3.82, -13.35, 7.32], [-3.81, -11.45, 9.36], [-5.72, -13.36, 9.42], [-3.82, -13.36, 11.51], [-5.72, -11.45, 11.51], [-5.73, -13.36, 13.64], [-3.82, -11.45, 13.61], [-5.73, -11.44, 15.72], [-3.82, -13.33, 15.75], [-3.81, -0.03, 18.01], [-5.74, -13.3, 17.81], [-9.54, -11.44, 7.32], [-7.63, -13.35, 7.32], [-7.63, -11.45, 9.36], [-9.54, -13.36, 9.42], [-7.63, -13.36, 11.51], [-9.54, -11.45, 11.51], [-9.53, -13.36, 13.63], [-7.63, -11.45, 13.61], [-9.54, -11.43, 15.72], [-7.63, -13.34, 15.77], [-3.85, -15.19, 17.92], [-9.54, -13.28, 17.77], [-9.48, -8.44, 33.0], [-3.13, -10.62, 31.52], [-4.42, -8.44, 29.22], [-5.7, -10.62, 27.76], [-3.15, -10.62, 25.54], [-4.43, -8.42, 24.04], [-9.47, -8.53, 21.96], [-3.12, -10.72, 20.43], [-5.67, -10.62, 33.0], [-6.95, -12.8, 31.52], [-8.24, -10.62, 29.22], [-9.51, -12.8, 27.76], [-6.97, -12.8, 25.54], [-8.24, -10.64, 24.04], [-5.65, -10.54, 21.96], [-7.1, -12.47, 20.33], [-5.67, -14.98, 33.0], [-3.13, -1.9, 31.52], [-8.24, -14.98, 29.22], [-5.7, -1.9, 27.76], [-3.15, -1.9, 25.54], [-8.26, -14.99, 24.06], [-5.41, -14.9, 20.3], [-3.44, -1.91, 20.27], [-9.48, -12.8, 33.0], [-10.76, -14.98, 31.52], [-4.42, -12.8, 29.22], [-5.7, -14.98, 27.76], [-10.78, -14.98, 25.54], [-4.44, -12.77, 24.04], [-9.48, -12.84, 22.0], [-9.73, -15.05, 20.04], [-1.85, -4.08, 33.0], [-3.13, -6.26, 31.52], [-4.42, -4.08, 29.22], [-5.7, -6.26, 27.76], [-3.15, -6.26, 25.54], [-4.44, -4.07, 24.05], [-1.58, -4.18, 20.3], [-3.29, -6.6, 20.32], [-5.67, -1.9, 33.0], [-6.95, -4.08, 31.52], [-0.6, -1.9, 29.22], [-1.88, -4.08, 27.76], [-6.97, -4.08, 25.54], [-0.62, -1.9, 24.05], [-5.77, -1.9, 22.07], [-5.91, -4.02, 20.04], [-5.67, -6.26, 33.0], [-6.95, -8.44, 31.52], [-8.24, -6.26, 29.22], [-9.51, -8.44, 27.76], [-6.97, -8.44, 25.54], [-8.25, -6.29, 24.04], [-5.67, -6.23, 22.0], [-6.94, -8.36, 20.44]], "relaxed_positions_A": [[-5.73, -7.63, 7.32], [-3.82, -9.54, 7.32], [-3.81, -7.63, 9.36], [-5.72, -9.54, 9.42], [-3.82, -9.54, 11.51], [-5.72, -7.63, 11.51], [-5.72, -9.54, 13.61], [-3.81, -7.63, 13.62], [-5.71, -7.65, 15.72], [-3.8, -9.55, 15.72], [-7.61, -11.4, 17.84], [-5.69, -9.55, 17.85], [-5.73, -3.81, 7.32], [-3.82, -5.72, 7.32], [-3.81, -3.82, 9.36], [-5.72, -5.72, 9.42], [-3.82, -5.72, 11.51], [-5.72, -3.82, 11.51], [-5.72, -5.71, 13.63], [-3.82, -3.81, 13.66], [-5.72, -3.83, 15.8], [-3.81, -5.73, 15.76], [-7.6, -7.69, 17.85], [-5.7, -5.8, 17.79], [-9.54, -15.26, 7.32], [-3.82, -1.91, 7.32], [-3.81, -0.0, 9.36], [-5.72, -1.91, 9.42], [-3.82, -1.91, 11.51], [-9.54, -15.26, 11.51], [-5.72, -1.91, 13.66], [-3.82, -0.01, 13.66], [-9.54, -15.25, 15.8], [-3.82, -1.91, 15.81], [-7.66, -3.9, 17.94], [-5.8, -1.91, 17.83], [-1.91, -7.63, 7.32], [-7.63, -9.54, 7.32], [-7.63, -7.63, 9.36], [-9.54, -9.54, 9.42], [-7.63, -9.54, 11.51], [-1.91, -7.63, 11.51], [-9.54, -9.54, 13.61], [-7.63, -7.62, 13.62], [-1.9, -7.65, 15.72], [-7.61, -9.53, 15.72], [-3.78, -11.38, 17.86], [-9.51, -9.53, 17.85], [-1.91, -3.81, 7.32], [-7.63, -5.72, 7.32], [-7.63, -3.82, 9.36], [-1.91, -5.72, 9.42], [-7.63, -5.72, 11.51], [-1.91, -3.82, 11.51], [-1.91, -5.71, 13.64], [-7.63, -3.81, 13.64], [-1.91, -3.83, 15.79], [-7.62, -5.74, 15.75], [-3.8, -7.68, 17.84], [-1.89, -5.8, 17.81], [-5.73, -15.26, 7.32], [-7.63, -1.91, 7.32], [-7.63, -0.0, 9.36], [-1.91, -1.91, 9.42], [-7.63, -1.91, 11.51], [-5.72, -15.26, 11.51], [-1.91, -1.91, 13.67], [-7.63, -0.0, 13.64], [-5.72, -15.25, 15.79], [-7.62, -1.91, 15.76], [-3.79, -3.78, 18.06], [-1.82, -1.91, 17.79], [-5.73, -11.44, 7.32], [-3.82, -13.35, 7.32], [-3.81, -11.45, 9.36], [-5.72, -13.36, 9.42], [-3.82, -13.36, 11.51], [-5.72, -11.45, 11.51], [-5.72, -13.37, 13.64], [-3.81, -11.46, 13.63], [-5.72, -11.43, 15.72], [-3.81, -13.34, 15.75], [-3.8, -0.03, 18.06], [-5.71, -13.28, 17.81], [-9.54, -11.44, 7.32], [-7.63, -13.35, 7.32], [-7.63, -11.45, 9.36], [-9.54, -13.36, 9.42], [-7.63, -13.36, 11.51], [-9.54, -11.45, 11.51], [-9.54, -13.37, 13.63], [-7.63, -11.45, 13.62], [-9.52, -11.43, 15.72], [-7.62, -13.35, 15.76], [-3.85, -15.18, 17.94], [-9.52, -13.27, 17.79], [-9.55, -8.44, 33.08], [-3.2, -10.62, 31.6], [-4.48, -8.45, 29.3], [-5.76, -10.62, 27.84], [-3.22, -10.62, 25.62], [-4.48, -8.44, 24.08], [-9.57, -8.56, 21.99], [-3.23, -10.7, 20.45], [-5.73, -10.62, 33.08], [-7.01, -12.8, 31.6], [-8.3, -10.63, 29.3], [-9.58, -12.8, 27.84], [-7.03, -12.8, 25.62], [-8.29, -10.63, 24.07], [-5.75, -10.51, 21.99], [-7.16, -12.48, 20.3], [-5.73, -14.99, 33.08], [-3.2, -1.9, 31.6], [-8.3, -14.99, 29.3], [-5.76, -1.9, 27.84], [-3.22, -1.9, 25.62], [-8.3, -14.99, 24.09], [-5.38, -14.9, 20.32], [-3.49, -1.9, 20.3], [-9.55, -12.8, 33.08], [-10.83, -14.98, 31.6], [-4.48, -12.81, 29.3], [-5.76, -14.99, 27.84], [-10.85, -14.99, 25.62], [-4.5, -12.79, 24.11], [-9.5, -12.82, 22.01], [-9.74, -15.04, 20.06], [-1.92, -4.08, 33.08], [-3.2, -6.26, 31.6], [-4.48, -4.09, 29.3], [-5.76, -6.26, 27.84], [-3.22, -6.26, 25.62], [-4.48, -4.08, 24.1], [-1.58, -4.18, 20.31], [-3.35, -6.59, 20.3], [-5.73, -1.9, 33.08], [-7.01, -4.08, 31.6], [-0.67, -1.91, 29.3], [-1.94, -4.08, 27.84], [-7.03, -4.08, 25.62], [-0.69, -1.9, 24.12], [-5.8, -1.9, 22.09], [-5.93, -4.03, 20.06], [-5.73, -6.26, 33.08], [-7.01, -8.44, 31.6], [-8.3, -6.27, 29.3], [-9.58, -8.44, 27.84], [-7.03, -8.44, 25.62], [-8.31, -6.28, 24.11], [-5.69, -6.24, 22.01], [-7.04, -8.36, 20.45]], "largest_force_eV_per_A": 0.02}, "notes_on_the_results": {"warnings": ["Sb has few states at its Fermi level, which its faces, strain or doping can therefore move, and it's calculated without spin–orbit coupling.", "The joined cell has rearranged, moving an atom of Sb in Sb by 1.6 Å, and another search could end elsewhere."]}, "run_times": ["structure search with the learned potential PET-MAD and D3 (152 atoms): 173 s on 16 vCPUs (AMD EPYC).", "r²SCAN+rVV10 relaxation of a slab in our DFT code, 5 runs (56 to 152 atoms): 47 to 340 s each on 16 vCPUs (AMD EPYC).", "r²SCAN+rVV10 single point of a slab in our DFT code, 2 runs (152 atoms): 305 to 372 s each on 60 vCPUs (Intel Xeon).", "r²SCAN+rVV10 single point of a slab in our DFT code, 3 runs (56 to 96 atoms): 57 to 110 s each on 16 vCPUs (AMD EPYC)."]}